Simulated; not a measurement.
{"formula": "NbS2", "space_group": "R3m", "property": "a calculation that gave no result", "of": {"calculation": "magnetocrystalline anisotropy", "settings": {"functional": "r2SCAN", "self-consistent": false}}, "method": {"name": "magnetocrystalline anisotropy, for the crystal as relaxed in r²SCAN+rVV10", "program": "dft"}, "notes": ["The remaining notes are on the crystal's structure and ground state.", "r²SCAN+rVV10 can choose the wrong magnetic order, or give one to a crystal that really has none."], "caution": "The crystal's structure or ground state is in some doubt; see the notes after the results.", "structure": {"cell": {"a": 3.34, "c": 18.385}, "sites": [["Nb", "3a", 0, 0, 0], ["S", "3a", 0, 0, 0.2487], ["S", "3a", 0, 0, 0.4183]], "relaxed_in": "r²SCAN+rVV10", "starting_structure": "a calculated one from the Alexandria database"}, "ground_state": {"method": "r²SCAN+rVV10", "program": "dft", "energy_above_hull_meV_per_atom": 0, "magnetic_order": "antiferromagnetic"}, "notes_on_the_results": {"notes": ["The anisotropy is not settled, since second variation couldn't be solved, and self-consistent runs alone aren't made for an order of so low a symmetry. The finest k-mesh has 64 points, with a smearing of 0.05 eV.", "The remaining notes are on the crystal's structure and ground state.", "The crystal's relaxation began in space group Fmm2 with 3 atoms in the primitive cell, and didn't keep that symmetry, though it ended within 0.03 Å of some that it had lacked.", "Calculated moments can open a gap as narrow as this crystal's in one that is really a metal, as r²SCAN's do in TaSe₂, though a real gap may also be wider."]}, "run_times": {"this_calculation": ["r²SCAN single point with force-theorem magnetic anisotropy, stopped by an error (12 atoms, 64 k-points, spin-polarised): 67 s on 16 vCPUs (AMD EPYC).", "r²SCAN single point (12 atoms, 64 k-points, spin-polarised): 30 s on 16 vCPUs (AMD EPYC).", "pymatgen, Ewald sums of magnetic dipoles: 1 s on 4 vCPUs (AMD EPYC).", "Together these used 26 vCPU-minutes."]}}